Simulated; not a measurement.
{"series": "On fluorinated α-Al₂O₃(0001), with 10.2 F per nm², one Al atom takes one Me₂amd after another", "what_changes": "their number", "about": "These values are gathered from the members' own records, and the series may have further members that aren't given here. A pair of members is compared in the methods that have both. The methods disagree on it if two put it in opposite orders, each by more than any stated margin, and it's otherwise too close to tell if one is within that margin. Signs are counted likewise. A percentage is null where the mean size is within the margin. Agreement between methods doesn't show that they're right.", "quantities": [{"quantity": "the energy to take up the last ligand from its acid, in eV", "methods_and_checks": ["A model of a step in thermal atomic layer etching. Materials and reagents are varied systematically, so this pair needn't be a known or workable etch. Each value is the energy of its equation's right side less the left, so a large positive one is a very unfavourable step. What isn't in square brackets is a gas. Each gas is the one written molecule, though some would condense or form dimers, as those of Al and Ga do strongly. Plane-wave PAW DFT, with no zero-point terms. Learned potentials proposed the structures, r²SCAN+rVV10 converged them, and any other method is a single point on those. RPBE has no dispersion term, so can put a state that dispersion binds, as it does a large adsorbed molecule, far too high. This sort missed our check against the temperatures at which chlorosilanes and TiCl₄ begin to etch fluoride powders, which tests only an order. Over 17 cases, the energy of an atom's whole removal from one flat face in r²SCAN+rVV10 put 28 of 38 like pairs (74%) in the measured order, where the mark was 75% and chance gives 50%. Those cases rest on seven slabs, and no other ligand or sort of surface was tested. With two or more ligands on the atom, one search alone can miss a far lower form. "], "members": [{"member": "1", "note": "[surface] + H(Me₂amd) → [Al with 1 Me₂amd] + HF. It starts from a rebuilt surface, 0.97 eV below the prepared one in r²SCAN+rVV10, in which the Al atom has moved 5.5 Å and has 3 F and 3 O as neighbours. Me₂amd is N,N'-dimethylacetamidinate. Its own record lists a doubt.", "r²SCAN+rVV10": -1.33, "HSE06-D3(BJ)": -1.48, "rev-vdW-DF2": -1.23, "RPBE": -0.55, "ωB97M-V": -1.4}, {"member": "2", "note": "[Al with 1 Me₂amd] + H(Me₂amd) → [Al with 2 Me₂amd] + HF. It starts from a rebuilt surface, 0.97 eV below the prepared one in r²SCAN+rVV10, in which the Al atom has moved 5.5 Å and has 3 F and 3 O as neighbours. Me₂amd is N,N'-dimethylacetamidinate. Its own record lists a doubt.", "r²SCAN+rVV10": 0.09, "HSE06-D3(BJ)": -0.1, "rev-vdW-DF2": 0.08, "RPBE": 1.24, "ωB97M-V": -0.12}, {"member": "3", "note": "[Al with 2 Me₂amd] + H(Me₂amd) → [Al with 3 Me₂amd] + HF. It starts from a rebuilt surface, 0.97 eV below the prepared one in r²SCAN+rVV10, in which the Al atom has moved 5.5 Å and has 3 F and 3 O as neighbours. Me₂amd is N,N'-dimethylacetamidinate. By a learned potential, the surface with 3 Me₂amd on its Al atom and 3 F fewer is metastable by about 0.5 eV. Its own record lists a doubt.", "r²SCAN+rVV10": 1.23, "HSE06-D3(BJ)": 1.14, "rev-vdW-DF2": 1.24, "RPBE": 2.59, "ωB97M-V": 1.12}], "agreement": {"margin": 0.03, "all methods but RPBE": {"on_each_member's_sign": {"agree": 2, "disagree": 1}, "on_each_pair's_order": {"agree": 3, "disagree": 0}}, "all methods": {"on_each_member's_sign": {"agree": 2, "disagree": 1}, "on_each_pair's_order": {"agree": 3, "disagree": 0}}, "HSE06-D3(BJ) against r²SCAN+rVV10": {"on_each_member's_sign": {"agree": 2, "disagree": 1}, "on_each_pair's_order": {"agree": 3, "disagree": 0}, "mean_difference": -0.143, "mean_absolute_difference_as_percent_of_the_mean_size": 16.2, "mean_absolute_difference_in_changes_between_members_as_percent_of_their_mean_size": 3.9}, "rev-vdW-DF2 against r²SCAN+rVV10": {"on_each_member's_sign": {"agree": 3, "disagree": 0}, "on_each_pair's_order": {"agree": 3, "disagree": 0}, "mean_difference": 0.0333, "mean_absolute_difference_as_percent_of_the_mean_size": 4.5, "mean_absolute_difference_in_changes_between_members_as_percent_of_their_mean_size": 4.3}, "ωB97M-V against r²SCAN+rVV10": {"on_each_member's_sign": {"agree": 2, "disagree": 1}, "on_each_pair's_order": {"agree": 3, "disagree": 0}, "mean_difference": -0.13, "mean_absolute_difference_as_percent_of_the_mean_size": 14.7, "mean_absolute_difference_in_changes_between_members_as_percent_of_their_mean_size": 5.5}, "RPBE against r²SCAN+rVV10": {"on_each_member's_sign": {"agree": 3, "disagree": 0}, "on_each_pair's_order": {"agree": 3, "disagree": 0}, "mean_difference": 1.1, "mean_absolute_difference_as_percent_of_the_mean_size": 124.2, "mean_absolute_difference_in_changes_between_members_as_percent_of_their_mean_size": 22.7}}}, {"quantity": "the energy for the atom to leave with its ligands, in eV", "methods_and_checks": ["A model of a step in thermal atomic layer etching. Materials and reagents are varied systematically, so this pair needn't be a known or workable etch. Each value is the energy of its equation's right side less the left, so a large positive one is a very unfavourable step. What isn't in square brackets is a gas. Each gas is the one written molecule, though some would condense or form dimers, as those of Al and Ga do strongly. Plane-wave PAW DFT, with no zero-point terms. Learned potentials proposed the structures, r²SCAN+rVV10 converged them, and any other method is a single point on those. RPBE has no dispersion term, so can put a state that dispersion binds, as it does a large adsorbed molecule, far too high. This sort missed our check against the temperatures at which chlorosilanes and TiCl₄ begin to etch fluoride powders, which tests only an order. Over 17 cases, the energy of an atom's whole removal from one flat face in r²SCAN+rVV10 put 28 of 38 like pairs (74%) in the measured order, where the mark was 75% and chance gives 50%. Those cases rest on seven slabs, and no other ligand or sort of surface was tested. With two or more ligands on the atom, one search alone can miss a far lower form. "], "members": [{"member": "1", "note": "[Al with 1 Me₂amd] → [vacancy] + AlF₂(Me₂amd). It starts from a rebuilt surface, 0.97 eV below the prepared one in r²SCAN+rVV10, in which the Al atom has moved 5.5 Å and has 3 F and 3 O as neighbours. Its own record lists a doubt.", "r²SCAN+rVV10": 5.37, "HSE06-D3(BJ)": 5.29, "rev-vdW-DF2": 4.76, "RPBE": 3.16, "ωB97M-V": 5.3}, {"member": "2", "note": "[Al with 2 Me₂amd] → [vacancy] + AlF(Me₂amd)₂. It starts from a rebuilt surface, 0.97 eV below the prepared one in r²SCAN+rVV10, in which the Al atom has moved 5.5 Å and has 3 F and 3 O as neighbours. Its own record lists a doubt.", "r²SCAN+rVV10": 5.9, "HSE06-D3(BJ)": 5.93, "rev-vdW-DF2": 5.29, "RPBE": 2.71, "ωB97M-V": 6.03}, {"member": "3", "note": "[Al with 3 Me₂amd] → [vacancy] + Al(Me₂amd)₃. It starts from a rebuilt surface, 0.97 eV below the prepared one in r²SCAN+rVV10, in which the Al atom has moved 5.5 Å and has 3 F and 3 O as neighbours. By a learned potential, the surface with 3 Me₂amd on its Al atom and 3 F fewer is metastable by about 0.5 eV. Its own record lists a doubt.", "r²SCAN+rVV10": 5.41, "HSE06-D3(BJ)": 5.46, "rev-vdW-DF2": 4.73, "RPBE": 1.14, "ωB97M-V": 5.64}], "agreement": {"margin": 0.03, "all methods but RPBE": {"on_each_member's_sign": {"agree": 3, "disagree": 0}, "on_each_pair's_order": {"agree": 2, "disagree": 0, "too_close_to_tell": 1}}, "all methods": {"on_each_member's_sign": {"agree": 3, "disagree": 0}, "on_each_pair's_order": {"agree": 1, "disagree": 2}}, "HSE06-D3(BJ) against r²SCAN+rVV10": {"on_each_member's_sign": {"agree": 3, "disagree": 0}, "on_each_pair's_order": {"agree": 3, "disagree": 0}, "mean_difference": 0.0, "mean_absolute_difference_as_percent_of_the_mean_size": 1.0, "mean_absolute_difference_in_changes_between_members_as_percent_of_their_mean_size": 24.5}, "rev-vdW-DF2 against r²SCAN+rVV10": {"on_each_member's_sign": {"agree": 3, "disagree": 0}, "on_each_pair's_order": {"agree": 2, "disagree": 0, "too_close_to_tell": 1}, "mean_difference": -0.633, "mean_absolute_difference_as_percent_of_the_mean_size": 11.4, "mean_absolute_difference_in_changes_between_members_as_percent_of_their_mean_size": 13.2}, "ωB97M-V against r²SCAN+rVV10": {"on_each_member's_sign": {"agree": 3, "disagree": 0}, "on_each_pair's_order": {"agree": 3, "disagree": 0}, "mean_difference": 0.0967, "mean_absolute_difference_as_percent_of_the_mean_size": 2.6, "mean_absolute_difference_in_changes_between_members_as_percent_of_their_mean_size": 56.6}, "RPBE against r²SCAN+rVV10": {"on_each_member's_sign": {"agree": 3, "disagree": 0}, "on_each_pair's_order": {"agree": 1, "disagree": 2}, "mean_difference": -3.22, "mean_absolute_difference_as_percent_of_the_mean_size": 58.0, "mean_absolute_difference_in_changes_between_members_as_percent_of_their_mean_size": 388.7}}}, {"quantity": "the energy of the whole removal from this site, in eV", "methods_and_checks": ["A model of a step in thermal atomic layer etching. Materials and reagents are varied systematically, so this pair needn't be a known or workable etch. Each value is the energy of its equation's right side less the left, so a large positive one is a very unfavourable step. What isn't in square brackets is a gas. Each gas is the one written molecule, though some would condense or form dimers, as those of Al and Ga do strongly. Plane-wave PAW DFT, with no zero-point terms. Learned potentials proposed the structures, r²SCAN+rVV10 converged them, and any other method is a single point on those. RPBE has no dispersion term, so can put a state that dispersion binds, as it does a large adsorbed molecule, far too high. This sort missed our check against the temperatures at which chlorosilanes and TiCl₄ begin to etch fluoride powders, which tests only an order. Over 17 cases, the energy of an atom's whole removal from one flat face in r²SCAN+rVV10 put 28 of 38 like pairs (74%) in the measured order, where the mark was 75% and chance gives 50%. Those cases rest on seven slabs, and no other ligand or sort of surface was tested. With two or more ligands on the atom, one search alone can miss a far lower form. "], "members": [{"member": "1", "note": "[surface] + H(Me₂amd) → [vacancy] + AlF₂(Me₂amd) + HF. It starts from a rebuilt surface, 0.97 eV below the prepared one in r²SCAN+rVV10, in which the Al atom has moved 5.5 Å and has 3 F and 3 O as neighbours. Its own record lists a doubt.", "r²SCAN+rVV10": 4.04, "HSE06-D3(BJ)": 3.81, "rev-vdW-DF2": 3.53, "RPBE": 2.61, "ωB97M-V": 3.91}, {"member": "2", "note": "[surface] + 2 H(Me₂amd) → [vacancy] + AlF(Me₂amd)₂ + 2 HF. It starts from a rebuilt surface, 0.97 eV below the prepared one in r²SCAN+rVV10, in which the Al atom has moved 5.5 Å and has 3 F and 3 O as neighbours. Its own record lists a doubt.", "r²SCAN+rVV10": 4.65, "HSE06-D3(BJ)": 4.36, "rev-vdW-DF2": 4.13, "RPBE": 3.39, "ωB97M-V": 4.52}, {"member": "3", "note": "[surface] + 3 H(Me₂amd) → [vacancy] + Al(Me₂amd)₃ + 3 HF. It starts from a rebuilt surface, 0.97 eV below the prepared one in r²SCAN+rVV10, in which the Al atom has moved 5.5 Å and has 3 F and 3 O as neighbours. Its own record lists a doubt.", "r²SCAN+rVV10": 5.39, "HSE06-D3(BJ)": 5.02, "rev-vdW-DF2": 4.81, "RPBE": 4.41, "ωB97M-V": 5.24}], "agreement": {"margin": 0.03, "all methods but RPBE": {"on_each_member's_sign": {"agree": 3, "disagree": 0}, "on_each_pair's_order": {"agree": 3, "disagree": 0}}, "all methods": {"on_each_member's_sign": {"agree": 3, "disagree": 0}, "on_each_pair's_order": {"agree": 3, "disagree": 0}}, "HSE06-D3(BJ) against r²SCAN+rVV10": {"on_each_member's_sign": {"agree": 3, "disagree": 0}, "on_each_pair's_order": {"agree": 3, "disagree": 0}, "mean_difference": -0.297, "mean_absolute_difference_as_percent_of_the_mean_size": 6.3, "mean_absolute_difference_in_changes_between_members_as_percent_of_their_mean_size": 10.4}, "rev-vdW-DF2 against r²SCAN+rVV10": {"on_each_member's_sign": {"agree": 3, "disagree": 0}, "on_each_pair's_order": {"agree": 3, "disagree": 0}, "mean_difference": -0.537, "mean_absolute_difference_as_percent_of_the_mean_size": 11.4, "mean_absolute_difference_in_changes_between_members_as_percent_of_their_mean_size": 5.2}, "ωB97M-V against r²SCAN+rVV10": {"on_each_member's_sign": {"agree": 3, "disagree": 0}, "on_each_pair's_order": {"agree": 3, "disagree": 0}, "mean_difference": -0.137, "mean_absolute_difference_as_percent_of_the_mean_size": 2.9, "mean_absolute_difference_in_changes_between_members_as_percent_of_their_mean_size": 1.5}, "RPBE against r²SCAN+rVV10": {"on_each_member's_sign": {"agree": 3, "disagree": 0}, "on_each_pair's_order": {"agree": 3, "disagree": 0}, "mean_difference": -1.22, "mean_absolute_difference_as_percent_of_the_mean_size": 26.1, "mean_absolute_difference_in_changes_between_members_as_percent_of_their_mean_size": 33.3}}}]}